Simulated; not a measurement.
{"formula": "Zr6SnBi2", "space_group": "P-62m", "property": "Bader charges", "method": {"name": "r²SCAN, with Bader's analysis of the density", "program": "our DFT code", "known_error": "In our tests on over 100 crystals, our DFT code's and VASP's mean charges of an element differed by 0.01 e in the median, and by about 0.3 e at most, in perchlorates, where our DFT code's match a calculation with all the electrons."}, "notes": ["A Bader charge is not an oxidation state: in a salt it's usually smaller, and in an alloy it also counts how the atoms share the space.", "Our own script averages the atoms' charges, and gives any maximum of the density on a bond between two like atoms of a non-metal or metalloid to those atoms.", "Electrons between the atoms, as in an electride, count as an atom's unless the density has a maximum there.", "The values leave out spin–orbit coupling."], "structure": {"cell": {"a": 7.765, "c": 4.088}, "sites": [["Zr", "3f", 0.4008, 0, 0], ["Zr", "3g", 0.7494, 0, 0.5], ["Sn", "1a", 0, 0, 0], ["Bi", "2d", "1/3", "2/3", 0.5]], "relaxed_in": "r²SCAN", "starting_structure": "a calculated one from the Alexandria database"}, "values": {"mean_charges_e": {"Zr": 0.92, "Sn": -2.03, "Bi": -1.75}, "mean_basin_volumes_Å3": {"Zr": 19.4, "Sn": 29.4, "Bi": 33.7}}, "ground_state": {"method": "r²SCAN", "program": "our DFT code", "energy_above_hull_meV_per_atom": 9, "magnetic_order": "none"}, "repeats": [{"of": "Bader's analysis", "report": ["The program critic2 divided VASP's r²SCAN density of our DFT code's structure among the atoms by Bader's method.", "Bader charges, in e, as each element's mean: Zr +0.91, Sn −1.98 and Bi −1.73."]}], "run_times": {"this_property": ["Our DFT code, r²SCAN single point with Bader charges (9 atoms, 588 k-points): 46 s on 4 vCPUs (AMD EPYC)."]}}